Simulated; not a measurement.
{"formula": "MnNi", "space_group": "Pm-3m", "property": "relaxed structure and ground state", "method": {"name": "r²SCAN", "program": "VASP 6.6.1", "in_general": "The crystal is relaxed with density functional theory in VASP, a plane-wave PAW code, using r²SCAN, a meta-GGA functional, with spin. DFT starts from a learned potential's guess (PET-MAD or PET-OMat) where that lies near the starting structure, and from the starting structure too where the guess goes far. A few collinear magnetic orders are tried wherever a moment survives, and the relaxation keeps the starting symmetry unless such an order lowers it. All this is at 0 K, for perfectly ordered crystals, without zero-point energy, spin–orbit coupling, a Hubbard U or long-range dispersion forces. VASP gives the energies, forces and stresses, and our own optimiser moves the atoms and the cell, with the stress corrected for the finite cutoff.", "caveats": ["In our tests r²SCAN made most magnetic metals' net moments too large, a few by over half. A weak moment can be several times too large, and even a large one may not be real."]}, "notes": ["In our tests r²SCAN made most magnetic metals' net moments too large, a few by over half. A weak moment can be several times too large, and even a large one may not be real."], "structure": {"cell": {"a": 2.92}, "sites": [["Mn", "1a", 0, 0, 0], ["Ni", "1b", 0.5, 0.5, 0.5]], "relaxed_in": "r²SCAN", "starting_structure": "a calculated one from the Open Quantum Materials Database", "before_relaxation": {"space_group": "P4/mmm", "cell": {"a": 2.703, "c": 3.289}, "sites": [["Mn", "1a", 0, 0, 0], ["Ni", "1d", 0.5, 0.5, 0.5]]}}, "values": {"volume_Å3_per_atom": 12.45, "density_g_per_cm3": 7.58, "formation_energy_eV_per_atom": -0.291, "cohesive_energy_eV_per_atom": 4.22, "band_gap_eV": 0.0, "magnetic_order": "ferromagnetic", "net_spin_moment_μB_per_formula_unit": 4.8, "largest_atomic_spin_moment_μB": 3.78}, "notes_on_the_results": {"notes": ["Relaxed MnNi: space group Pm-3m, 2 atoms in the primitive cell, 12.45 Å³ per atom, 7.58 g/cm³", "The crystal began in space group P4/mmm with 2 atoms in the primitive cell, and ended within 0.03 Å of this higher symmetry.", "Neighbours: Mn has 8 Ni at 2.53 Å and 6 Mn at 2.92 Å. Ni has 8 Mn at 2.53 Å and 6 Ni at 2.92 Å.", "DFT ends in this structure both from the starting structure and from a learned potential's guess.", "Formation energy: −0.291 eV per atom, from antiferromagnetic δ-Mn (space group Im-3m, lower in r²SCAN than its usual form) and ferromagnetic fcc Ni (space group Fm-3m).", "Cohesive energy: 4.22 eV per atom, from free atoms. The elements' own are Mn 3.23, Ni 4.63. These all leave out spin–orbit coupling, which usually lowers a free atom's energy more than a bound one's, and so would probably lower the crystal's cohesive energy by up to about 0.04 eV per atom.", "Magnetism: ferromagnetic, with a net moment of 4.80 μB per formula unit (μ₀M = 2.248 T). The moments within atomic spheres, whose radii are about 0.4 of each atom's shortest bond and so grow with it, are Mn 3.78, Ni 1.02 μB.", "This is the lowest state found from 11 collinear starts. On the structure relaxed from parallel spins, rougher runs with fewer k-points give the states these energies in meV per Mn or Ni atom, by the share of Mn–Mn pairs that are opposed: parallel, 0; 1/6 at 2.92 Å, +78; half at 2.92 Å, +128; 2/3 at 2.92 Å, +141; all at 2.92 Å, +143. One opposed order ends in a cell of another shape, which differs from this one by a strain of up to 20%, and lies 19.5 meV per Mn or Ni atom above this state. That isn't a coupling of the spins, so the list's differences are counted instead. An order that turns over less often, as with two layers up and two down, or unevenly, as with one spin in four, lies closer to parallel spins, at +78 meV per Mn or Ni atom with the full k-points, but isn't counted as the best other state. At least one more order whose period is longer than the shortest in its direction lies closer too, and isn't counted either. The list leaves out further states, from +153 up.", "Band gap (r²SCAN): none, so it is a metal. The density of states at the Fermi level, averaged over about 0.1 eV, is 0.50 per eV per atom. Its spin polarisation is 38%, in favour of the minority spin. It isn't a half-metal: the minority spin has a gap of 0.41 eV, but the Fermi level lies 0.24 eV above it."]}, "run_times": {"this_calculation": ["The learned potential PET-OMat, first guess at the structure, which DFT may not use (2 atoms): 12 s on 4 vCPUs (AMD EPYC).", "VASP, r²SCAN single point, 15 runs (spin-polarised, light settings): from 34 s (2 atoms, 192 k-points) to 7.9 min (8 atoms, 392 k-points) on 4 vCPUs, summing to 36 min.", "VASP, r²SCAN single point, 2 runs (8 atoms, spin-polarised): 11 min (500 k-points, light settings) and 12 min (484 k-points) on 16 vCPUs (AMD EPYC).", "The learned potential PET-OMat, finite-difference Hessian to precondition DFT's relaxation, 10 runs: from 7 s (8 atoms) to 13 s (2 atoms) on 4 vCPUs (AMD EPYC), summing to 1.8 min.", "VASP, r²SCAN relaxation, 8 runs (spin-polarised): from 3.5 min (2 atoms, 4,312 k-points, 2 steps) to 18 min (8 atoms, 256 k-points, 4 steps) on 16 vCPUs, summing to 73 min.", "VASP, r²SCAN relaxation, 2 runs (2 atoms, spin-polarised): 2.2 min (686 k-points, 2 steps) and 4.2 min (720 k-points, 4 steps) on 4 vCPUs (AMD EPYC).", "VASP, r²SCAN single point with band energies (2 atoms, 4,312 k-points, bands at 405 k-points, spin-polarised): 2.5 min on 16 vCPUs (AMD EPYC).", "Together these used 29 vCPU-hours."]}}